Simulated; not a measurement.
{"formula": "KDyS2", "space_group": "R-3m", "property": "band gap under pressure", "method": {"name": "r²SCAN+rVV10, from cells of slightly less and more volume with the shape and atoms relaxed, at 0 K", "program": "our DFT code", "known_error": "In our tests of r²SCAN on nine mostly stiff crystals without moments, the gap's dE/d ln V was on average 1.0 eV from the measured one and its dE/dP 7 meV per GPa, though a soft crystal's error per GPa can be many times that; none of those tests used our PAW files with 4f in the core."}, "notes": ["With 4f held in the core, the band edges are those of the other electrons, and the real crystal may have a 4f level between them.", "The remaining notes are on the crystal's structure and ground state.", "Dy is calculated as trivalent, with its 4f electrons held in the core, so their moment and levels are left out. Its PAW file is pslibrary's, regenerated with an added f projector that was set by agreement with VASP.", "The gap in r²SCAN+rVV10 is usually too narrow, but the 4f levels that are left out, above all Pr's and Tb's, can really lie inside a wide gap, and make the real one narrower still."], "caution": "The crystal's structure or ground state is in some doubt; see the notes after the results.", "values": {"gap_slope_with_pressure_meV_per_GPa": -45.4, "gap_slope_with_log_volume_eV": 2.27, "least_direct_gap_slope_with_log_volume_eV": 2.29, "hydrostatic_bulk_modulus_GPa": 50.1}, "structure": {"cell": {"a": 4.016, "c": 21.791}, "sites": [["K", "3a", 0, 0, 0], ["Dy", "3b", 0, 0, 0.5], ["S", "6c", 0, 0, 0.2347]], "relaxed_in": "r²SCAN+rVV10", "starting_structure": "a measured one from the Crystallography Open Database"}, "ground_state": {"method": "r²SCAN+rVV10", "program": "our DFT code", "energy_above_hull_meV_per_atom": 0, "band_gap_eV": 2.62, "magnetic_order_without_4f_moments": "none"}, "notes_on_the_results": {"notes": ["With 2% less and more volume (steps of 0.02 in ln V), and the shape and atoms relaxed, the pressure changes by +1.05 and −0.96 GPa, which is a bulk modulus of 50.1 GPa. Each 1% of volume changes a by 0.29% and c by 0.41%.", "The r²SCAN+rVV10 gap changes by −47 meV when squeezed and by +44 meV when stretched, so dE/d ln V is 2.27 eV and dE/dP is −45.4 meV per GPa.", "The least direct gap changes by −47 meV when squeezed and by +45 meV when stretched, so its dE/d ln V is 2.29 eV and its dE/dP is −45.7 meV per GPa.", "The remaining notes are on the crystal's structure and ground state.", "Learned potentials relaxed some other structures of this formula and put them higher, and DFT didn't calculate them, so one may still be lower."]}, "run_times": {"this_property": ["Our DFT code, r²SCAN+rVV10 relaxation in a fixed cell, 5 runs (4 atoms, 400 k-points): from 10 s (3 steps) to 13 s (2 steps) on 4 vCPUs (AMD EPYC), summing to 58 s.", "Our DFT code, r²SCAN+rVV10 single point with band energies, 3 runs (4 atoms, 108 k-points): from 6 s (bands at 39 k-points) to 8 s (bands at 46 k-points) on 4 vCPUs (AMD EPYC), summing to 21 s.", "Together these used 5.3 vCPU-minutes."]}}